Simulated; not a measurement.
{"formula": "K2NaCu2Br6", "space_group": "C2/m", "property": "orbital make-up of the electronic states", "method": {"name": "r²SCAN+U+rVV10 (U = 3 eV on Cu), with Löwdin's projections of the states", "program": "our DFT code", "known_error": "In our tests on eleven compounds of Cr to Ni, VASP's U, which acts on other orbitals than our DFT code's, gave the d states 1 to 9 points more of the valence edge, in one made the lowest empty state another band's, and moved the d states' centre up by up to 0.4 eV and the anion's p down by up to 0.6 in the five where those were compared, while another choice of orbitals often changes a share by 10 to 60% of itself."}, "notes": ["Our DFT code projects the states on free atoms' orbitals, made orthogonal by Löwdin's method, and our own script averages over energy, so counts and shares are approximate.", "A shell's centre is the mean energy of the middle 80% of its filled states, over all its element's atoms, and its marks are the means around their 10% and 90% points. Its count includes its share of the bonds, so a formally empty shell has one too.", "Energies are from the Fermi level, and states are counted down to −12 eV, or −17 for K 3p and Br 4p. A shell may have gaps between its marks, so its centre is a mean and needn't be a level. Weight in a distant band can pull a mark far out, and the centre too.", "The U lowers the filled states of the shell that it acts on and raises the empty ones, so these figures depend on its size.", "Densities of states are of both spins, and are converged to about 5%, except beside narrow peaks and in dips. Those at the Fermi level are averaged over about 0.1 eV, so beside a steep edge they take in its tail.", "The empty d shell of K isn't projected on, though those of Ca, Sr and Ba are. So the other atoms' figures take in part of that weight, and can read up to about a fifth higher than they would beside one of those three.", "The rest of the states lies in shells that aren't named, such as most elements' outer s, or in no orbital, as between the atoms. Most metals' empty p shells aren't projected on, so their neighbours' counts and shares take in part of that weight.", "These states are calculated without spin–orbit coupling, which would split Br 4p.", "The remaining notes are on the crystal's structure and ground state.", "r²SCAN+U+rVV10 can choose the wrong magnetic order, or give one to a crystal that really has none."], "caution": "The crystal's structure or ground state is in some doubt; see the notes after the results.", "values": {"filled_shells": {"K 3p": {"electrons_per_atom": 6.0, "centre_eV": -12.87, "lower_mark_eV": -12.9, "upper_mark_eV": -12.8}, "Cu 3d": {"electrons_per_atom": 9.7, "centre_eV": -2.68, "lower_mark_eV": -3.9, "upper_mark_eV": -1.0}, "Br 4p": {"electrons_per_atom": 5.6, "centre_eV": -2.15, "lower_mark_eV": -3.9, "upper_mark_eV": -0.9}}, "states_at_the_fermi_level_per_eV_per_atom": 0.26, "mean_states_per_eV_per_atom_in_ranges_from_the_fermi_level": {"−1.5 to 0 eV": 0.98, "−0.3 to 0 eV": 0.3, "0 to 0.3 eV": 0.3, "0 to 1.5 eV": 0.061}, "shares_at_the_fermi_level_percent": {"Br 4p": 51, "Cu 3d": 47, "the rest": 3}, "states_at_the_fermi_level_per_eV_per_atom_of_its_element": {"Cu 3d": 0.67, "Br 4p": 0.24}}, "structure": {"cell": {"a": 13.262, "b": 7.243, "c": 7.922, "beta": 119.44}, "sites": [["K", "4i", 0.2291, 0, 0.714], ["Na", "2a", 0, 0, 0], ["Cu", "4i", 0.4492, 0, 0.2949], ["Br", "4i", 0.2487, 0, 0.1386], ["Br", "8j", 0.065, 0.2471, 0.3233]], "relaxed_in": "r²SCAN+U+rVV10 (U = 3 eV on Cu)", "starting_structure": "a calculated one from the Alexandria database"}, "ground_state": {"method": "r²SCAN+U+rVV10", "program": "our DFT code", "energy_above_hull_meV_per_atom": 75, "magnetic_order": "antiferromagnetic", "kind_of_order_is_decided_in_this_method": false}, "notes_on_the_results": {"notes": ["Within 1.5 eV of the Fermi level the density of states, per eV and atom and averaged over about 0.1 eV, is highest (2.03) at −1.25 eV. It stays above half of that from −1.73 to −0.78 eV, which reaches beyond those 1.5 eV. Within 1.5 eV of the Fermi level it is lowest (0.000) at the upper end of that range.", "The remaining notes are on the crystal's structure and ground state.", "The magnetic order is undecided, since the lowest states are too close to rank with confidence.", "The electrons with a U may settle in several states, and this is the lowest that a search found in this cell.", "The ground state's Fermi level lies about 0.3 eV below a gap of about 3.0 eV, with 2 holes between them for every 22 atoms.", "The crystal comes out as a metal with its U, which suits insulators: a U favours moments, and an order of charges or orbitals that would open a gap can be missed."]}, "run_times": {"this_property": ["Our DFT code, r²SCAN+U+rVV10 single point with density of states (22 atoms, 75 k-points, 486-point k-mesh for the density of states, spin-polarised): 4.5 min on 16 vCPUs (Intel Xeon)."]}}